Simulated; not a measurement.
{"formula": "Mg3Zn8Sn", "space_group": "P3m1", "property": "optical response and colour of a metal", "method": {"name": "r²SCAN", "program": "dft", "known_error": "In our tests on 21 metals, its reflectance near 633 nm missed the measured one by 4 percentage points in the median, but by 19 to 28 in copper, TiN and AuAl₂, and in an earlier test by 38 in VN."}, "notes": ["The spectrum is that of independent particles, without local fields or spin–orbit coupling. The free electrons' damping isn't calculated, but taken as 0.1 eV. The transitions between bands are smeared by 0.1 eV, and their lifetimes, which would smooth peaks and dips, are left out.", "A reflectance is a flat surface's at normal incidence, and the colour is that of its mirror reflection in daylight. They and ε are means over polarisations. The film is free-standing and has that mean ε, and the sunlight is AM1.5G. The sphere is far smaller than the wavelength, and a value for a range is a mean over photon energy.", "The lowest plasmon is taken as the first energy at which ε₁ rises through zero with an ε₂ under 2, or under 5 if that zero is sharp. The strongest peak of energy loss can lie far higher. Over 8 eV ε₁ often grazes zero, so the plasmon can be many eV wide, and another zero could have counted. Its energy hasn't been tested against measurement.", "The remaining notes are on the crystal's structure and ground state.", "r²SCAN puts grey tin, the reference for Sn, about 0.1 eV per atom too far below white tin, the metal (against the real difference in Mehl et al., arXiv:2010.07168). So a metal's formation energy can be about 0.1 eV too high for each Sn atom, as our fit to measured intermetallics also finds, with a wide scatter. That changes its energy above the hull only where elemental Sn is a competing phase."], "structure": {"cell": {"a": 5.186, "c": 8.588}, "sites": [["Mg", "1a", 0, 0, 0], ["Mg", "1a", 0, 0, 0.3653], ["Mg", "1b", "1/3", "2/3", 0.4911], ["Zn", "1c", "2/3", "1/3", 0.4354], ["Zn", "1c", "2/3", "1/3", 0.9347], ["Zn", "3d", 0.4983, 0.5017, 0.1875], ["Zn", "3d", 0.8366, 0.1634, 0.6758], ["Sn", "1b", "1/3", "2/3", 0.8675]], "relaxed_in": "r²SCAN", "starting_structure": "a calculated one from the Alexandria database"}, "values": {"unscreened_plasma_energy_of_free_electrons_eV": 5.53, "least_unscreened_plasma_energy_over_polarisations_eV": 5.35, "polarisation_of_plasmon_and_onset": "none, as they are those of the mean ε", "lowest_plasmon_eV": 12.33, "interband_onset_eV": null, "reflectance_percent": {"450 nm": 84, "550 nm": 83, "633 nm": 83, "650 nm": 83}, "permittivity_at_633_nm": {"ε1": -38, "ε2": 32}, "interband_ε2": {"0.5 eV": 242, "0.75 eV": 143, "1 eV": 95, "1.25 eV": 72, "1.5 eV": 51, "2 eV": 30, "3 eV": 8.9, "5 eV": 1.7}, "plasmonic_quality_−ε1/ε2_at_633_nm": 1.2, "colour_CIELAB": {"L*": 93, "a*": 0, "b*": -1, "C*": 1}, "sunlight_absorbed_by_an_opaque_piece_percent": 17, "daylight_through_a_10_nm_film_percent": 10, "width_of_hyperbolic_range_eV": 0.0, "absorption_of_a_small_sphere_in_water_um2_per_um3": {"400 to 700 nm": 5.1, "700 to 1350 nm": 1.6}, "mean_interband_ε2_from_800_to_2500_nm": 111}, "ground_state": {"method": "r²SCAN", "program": "dft", "energy_above_hull_meV_per_atom": 56, "magnetic_order": "none"}, "notes_on_the_results": {"notes": ["The free electrons' plasma energy is 5.53 eV (5.6 across c and 5.4 along c). With the transitions between bands, the lowest plasmon lies at 12.33 eV, where the mean ε₁ rises through zero and ε₂, with the free electrons' part, is 0.50.", "Up to 8 eV, the mean ε₂ of the transitions between bands has a local peak of 250 at 0.4 eV. It is already over 1 at 0.3 eV, the lowest energy that is looked at, so no onset is given. A clear window, in which it stays under 1 just above the plasmon, is looked for only where the plasmon lies under 5 eV.", "The absorption of a small sphere of it in water has no strong, clear peak between 0.5 and 5 eV, but rises to 66 μm² per μm³ by 5 eV. The sphere's plasmon needs ε₁ near −3.5 and a small ε₂."]}, "run_times": {"this_property": ["r²SCAN single point with independent-particle optics (12 atoms, 375 k-points, 133 bands, k·p interpolation between the k-points): 2.6 min on 4 vCPUs (AMD EPYC)."]}}